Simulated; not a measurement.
{"property": "adsorption energy", "adsorbate": "HNEt2", "adsorbate_name": "diethylamine", "adsorbate_formula": "C4H11N", "surface": "bare anatase TiO₂(101)", "series": ["Adsorption of HNEt2 on bare oxides, changing the oxide"], "definition": "The energy of the slab with one adsorbate, less those of the relaxed clean slab and the free adsorbate, so that a negative one means binding. It has no zero-point, thermal or spin–orbit term.", "method": "Plane-wave PAW DFT, with a dipole correction and Gaussian smearing of 0.01 eV, extrapolated to none. r²SCAN+rVV10 relaxed the slabs at a cutoff of 570 eV with the Γ point. rev-vdW-DF2, RPBE-D3, HSE06-D3 and ωB97M-V are self-consistent single points on those structures, at 510 eV (570 for ωB97M-V). D3 is the dftd3 library's, with zero damping for RPBE and Becke–Johnson damping for HSE06. The free adsorbate is in a box, at Γ, relaxed from a conformer that the learned potential OrbMol chose. The DFT code's cutoffs are the middle of a smooth edge, and its single points have its search for lower electronic states. The slab's runs have no spin, and that with the adsorbate was tested for a magnetic state.", "slab": "The slab was cut from the bulk crystal, with 4 corrugated layers, of which the lowest is held. Its back is bare and relaxed. Its cell has 96 O and 48 Ti, and one adsorbate on one side, which is 0.86 per nm².", "search": "The learned potential PET-MAD with D3 and another learned potential proposed poses from 240 starts and 48 further moves. DFT took a few steps in 10 trials, and went on to relax 4. The search was for the whole molecule, and didn't look for its reactions, whose products may lie much lower. Starts were put in contact, so a barrier may lie between the gas and a structure here.", "known_errors": "Against 25 measured energies of small molecules on bare MgO, TiO₂ and ZnO, r²SCAN+rVV10 passed our check. It missed them by 0.12 eV on average (20% of their mean), always binding too strongly, and changes between like cases by 0.08 eV (23%). The other methods' errors in the energies were 9% in rev-vdW-DF2, 17% in RPBE-D3, 24% in HSE06-D3 and 19% in ωB97M-V. In 76 adsorptions of molecules on silicon and, less often, its oxide and nitride, mostly weak ones, the mean differences from our values corrected to CCSD(T) were 8% (0.05 eV) for r²SCAN+rVV10, 10% for rev-vdW-DF2, 12% for ωB97M-V, 15% for RPBE-D3 and 17% for HSE06-D3. In 70 random cases, two searches that were at least as thorough as this one differed by over 0.05 eV in five (by up to 1.2 eV, or about 50%), and in a sixth only one of them found a minimum with the molecule whole. So a lower structure is missed in a few per cent or more. In 25 cases, 1.3 to 2 times the area moved the energy by 0.02 eV on average (1%), and 0.19 at most. In 27 cases on nine crystalline faces, a slab half as thick again moved it by 0.01 eV on average (1%) and 0.08 at most, but on rutile TiO₂(110) the thickness moved it by up to 0.3 eV (12%).", "adsorption_energy_eV": {"r²SCAN+rVV10": -1.51, "rev-vdW-DF2": -1.31, "RPBE-D3": -1.42, "HSE06-D3": -1.57, "ωB97M-V": -1.58}, "agreement": "The 5 functionals agree on the sign. They span 0.27 eV, or 18% of r²SCAN+rVV10's value.", "log10_of_the_desorption_rate_per_s": {"about": "Only an estimate, which takes the binding energy for the barrier. Its prefactor of 1e16 per second is assumed, and could be off by two or three powers of ten. Each 0.1 eV of error in the energy is about another, and r²SCAN+rVV10 mostly binds too strongly, so the true rate is probably higher, and may lie outside the range. A reaction may come first.", "150 °C": {"r²SCAN+rVV10": -2, "range_over_the_functionals": [-3, 0]}, "300 °C": {"r²SCAN+rVV10": 3, "range_over_the_functionals": [2, 4]}}, "in_r²SCAN+rVV10": {"geometry": {"about": "A bond here is a distance within 0.4 Å of the sum of two covalent radii, or 0.3 Å with H.", "binding": "Its N is bonded to 1 Ti of the surface.", "bonds_to_the_surface": {"adsorbate N (which had bonds to 2 C and 1 H) to surface Ti (which had bonds to 5 O)": {"ang": [2.28], "bond_index_ICOBI": [0.34]}}, "height_of_its_lowest_N_over_the_outermost_O_ang": 1.4, "its_most_changed_bonds_free_and_adsorbed_ang": {"C–N": [[1.455, 1.497], [1.455, 1.488]], "C–H": [[1.105, 1.09], [1.105, 1.098], [1.095, 1.09], [1.095, 1.091]]}, "angles_free_and_adsorbed_deg": {"at its bonded N": [[109.0, 109.0, 113.2], [106.1, 106.8, 112.1]]}, "largest_move_in_the_slab_but_for_H_ang": {"Ti": 0.19}, "shortest_distance_to_its_periodic_images_ang": 5.56}, "parts_of_the_energy_eV": {"straining_the_slab": 0.29, "straining_the_adsorbate": 0.22, "between_its_periodic_images_without_the_slab": 0.0, "joining_the_two_in_those_shapes": -2.02}, "rVV10's_term_within_the_whole_eV": -0.42, "bader_charges_e": {"net_on_the_adsorbate's_atoms": 0.12, "at_its_closest_bonds_before_and_after": {"adsorbate N (which had bonds to 2 C and 1 H)": [-1.04, -1.08], "surface Ti (which had bonds to 5 O)": [2.29, 2.33]}}, "dipole_of_the_free_adsorbate_debye": 0.85, "shift_of_the_vacuum_level_on_adsorption_eV": -0.86, "other_relaxed_structures": [{"binding": "Its H is near enough to the surface's Ti for a long or partial bond. It donates 1 hydrogen bond.", "closest_bonds": ["adsorbate H (which had bonds to 1 C) to surface Ti (which had bonds to 5 O), 2.34 Å"], "energy_from_the_same_zero_eV": -0.65}], "structure": {"about": "In Å, from the slab's nearest atom, with z along the outward normal.", "cell_ang": [[11.325, 0.0, 0.0], [0.0, 10.247, 0.0], [0.0, 0.0, 34.0]], "adsorbate": ["C 2.43 -1.22 3.20", "C 1.34 -0.23 2.85", "N 0.21 -0.87 2.09", "C -1.01 -1.03 2.93", "C -1.70 0.28 3.23", "H 2.04 -2.03 3.83", "H 2.85 -1.69 2.31", "H 3.23 -0.72 3.74", "H 0.92 0.21 3.75", "H 1.74 0.60 2.26", "H 0.52 -1.81 1.86", "H -0.72 -1.53 3.87", "H -1.67 -1.71 2.40", "H -2.59 0.09 3.83", "H -1.07 0.97 3.79", "H -2.01 0.80 2.32"], "nearest_atoms_of_the_slab": ["Ti 0.00 0.00 0.00", "O 1.86 -3.46 0.66", "O -1.86 -3.48 0.67", "O -3.77 1.62 0.69", "O 1.92 -0.47 -0.03", "O 0.01 1.67 0.75", "O -1.90 -0.48 0.04", "O 0.01 -1.91 -0.75", "O 3.77 1.61 0.69", "Ti 1.89 -2.30 -0.79", "Ti -3.78 0.02 -0.20", "Ti 3.80 0.02 -0.20", "O 3.79 -1.94 -0.74", "Ti -1.87 -2.31 -0.76", "O 5.67 -3.50 0.69", "O -3.77 -1.94 -0.75", "O 5.67 -0.50 0.06", "O -1.88 3.19 -0.71"]}}, "orbital_levels_from_the_vacuum_eV": {"about": "A thin slab's edges differ from a thick crystal's, and may be those of either face. An empty level within 1.2 eV of the vacuum is left out.", "r²SCAN+rVV10": {"clean_slab_over_the_whole_zone": {"highest_filled": -7.73, "lowest_empty": -4.96}, "free_adsorbate": {"highest_filled": -5.28}, "clean_slab_on_the_mesh": {"highest_filled": -7.85, "lowest_empty": -4.96}, "with_the_adsorbate_on_the_mesh": {"highest_filled": -6.85, "lowest_empty": -4.11, "shares_of_those_on_the_adsorbate": [0.68, 0.0]}}, "HSE06": {"clean_slab_over_the_whole_zone": {"highest_filled": -8.46, "lowest_empty": -4.55}, "free_adsorbate": {"highest_filled": -6.04}, "clean_slab_on_the_mesh": {"highest_filled": -8.58, "lowest_empty": -4.55}, "with_the_adsorbate_on_the_mesh": {"highest_filled": -7.57, "lowest_empty": -3.7, "shares_of_those_on_the_adsorbate": [0.68, 0.0]}}}, "runs_below": "They are those on the slab with its adsorbate, and any that ran out of memory. The references' had like inputs, and are left out with their warnings. The first steps were stopped after six on purpose, which the DFT code can call a failure.", "run_times": ["relaxations with a learned potential, and not DFT (160 atoms): 42 s on one shared H100.", "search for poses with the learned potential PET-MAD-S 1.6.0 and D3 (160 atoms): 2,461 s on 16 vCPUs (AMD EPYC).", "r²SCAN+rVV10 first steps from several poses in the DFT code, 3 runs (160 atoms): 198 to 1,343 s each on 8 vCPUs (AMD EPYC, Intel Xeon).", "r²SCAN+rVV10 relaxation, 4 runs (160 atoms): 38 to 529 s each on 8 vCPUs (AMD EPYC, Intel Xeon).", "r²SCAN+rVV10 single point, 3 runs (160 atoms): 344 to 807 s each on 8 vCPUs (Intel Xeon).", "rev-vdW-DF2 and RPBE single points (160 atoms): 56 s on 8 vCPUs (AMD EPYC).", "HSE06 single point (160 atoms): 1,439 s on 8 vCPUs (Intel Xeon).", "run in the DFT code that needed more memory: 717 s on 8 vCPUs (AMD EPYC).", "ωB97M-V single point (160 atoms): 1,674 s on 16 vCPUs (Intel Xeon)."]}